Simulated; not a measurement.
{"formula": "Li5MnH8", "space_group": "Cmmm", "property": "relaxed structure and formation energy", "method": {"name": "r²SCAN", "program": "dft", "known_error": "On compounds other than oxides and halides in our tests, it missed measured formation enthalpies by 0.06 eV per atom and volumes by 1.6% on average. Its competing phases and elements may have used any of our builds. Put on one zero, their energies agreed within 0.13 meV per atom in nine of ten, but about one magnetic run in fifty ended in another state."}, "notes": ["A learned potential took the relaxation's first steps, and DFT finished it. No distortion of lower symmetry was looked for, except any that an order of spins or orbitals brings, so the crystal may be unstable against one.", "The hull is built from a list of measured and predicted phases of these elements, in the same method. Most of those were relaxed by a learned potential and then loosely by DFT, which in a few left the potential's cell as it was.", "In our tests the cohesive energies of 22 transition metals missed by 0.4 eV per atom on average, and a compound carries its elements' errors in proportion.", "The formation energy leaves out zero-point energy, which matters with so much hydrogen.", "A label such as Li1 counts that element's sites, in the structure's order.", "The formation energy is relative to bcc Li, antiferromagnetic δ-Mn (lower in r²SCAN than its usual form) and H₂ molecules.", "Our list of phases has no other structure of this formula, so none was compared.", "Its gap is called direct or indirect in the zone of the magnetic cell, which is twice as large as the crystal's primitive cell and folds its bands.", "r²SCAN can choose the wrong magnetic order, or give one to a crystal that really has none."], "caution": "Some of these results are doubtful; see the notes after them.", "values": {"formation_energy_eV_per_atom": -0.321, "energy_above_hull_meV_per_atom": 27, "cohesive_energy_eV_per_atom": 2.45, "band_gap_eV": 0.85, "gap_is_direct": true, "least_direct_gap_eV": 0.85, "density_g_per_cm3": 1.32, "volume_Å3_per_atom": 8.81, "magnetic_order": "antiferromagnetic", "kind_of_order_is_decided_in_this_method": true, "net_moment_μB_per_formula_unit": 0.0, "dimensions_of_bonding": 3, "is_polar": false, "nearest_neighbours_Å": {"Mn–H": 1.64, "Li–H": 1.95}, "neighbours": {"Li1": "6 H (2 at 1.96 and 4 at 2.01 Å) [LiH₆ octahedron, angles 69 to 111°]", "Li2": "6 H (2 at 1.95, 2 at 2.00 and 2 at 2.04 Å) [LiH₆ octahedron, angles 70 to 100°]", "Mn": "6 H (2 at 1.64 and 4 at 1.65 Å) [MnH₆ octahedron]", "H1": "5 Li (4 at 1.95 and 1 at 1.96 Å)", "H2": "1 Mn at 1.64 Å and 4 Li at 2.04 Å", "H3": "1 Mn at 1.65 Å and 3 Li (2 at 2.00 and 1 at 2.01 Å)"}, "shortest_distances_of_other_pairs_Å": {"Li–Li": 2.75, "Li–Mn": 2.81}, "lowest_mixture_of_other_formulas": [{"formula": "LiH", "space_group": "Fm-3m", "share_of_atoms": 0.571, "formation_energy_eV_per_atom": -0.468, "structure_is_from": "the Materials Project"}, {"formula": "LiMnH3", "space_group": "Pmmn", "share_of_atoms": 0.357, "formation_energy_eV_per_atom": -0.224, "structure_is_from": "Alexandria"}, {"formula": "H2", "share_of_atoms": 0.071}], "energy_above_that_mixture_meV_per_atom": 27}, "structure": {"cell": {"a": 5.524, "b": 7.844, "c": 5.69}, "sites": [["Li", "2a", 0, 0, 0], ["Li", "8m", 0.25, 0.25, 0.2417], ["Mn", "2d", 0, 0, 0.5], ["H", "4i", 0, 0.2503, 0], ["H", "4j", 0, 0.2093, 0.5], ["H", "8o", 0.2064, 0, 0.2904]], "relaxed_in": "r²SCAN", "before_relaxation": {"source": "a calculated one, made by putting other elements into a structure from the Materials Project or the Crystallography Open Database and relaxing it with the learned potential PET-OMat", "space_group": "Cmmm", "cell": {"a": 5.63, "b": 7.846, "c": 5.608}, "sites": [["Li", "2a", 0, 0, 0], ["Li", "8m", 0.25, 0.25, 0.2433], ["Mn", "2d", 0, 0, 0.5], ["H", "4i", 0, 0.2505, 0], ["H", "4j", 0, 0.2098, 0.5], ["H", "8o", 0.2041, 0, 0.2893]]}}, "notes_on_the_results": {"notes": ["Through its 6 H, Li1 shares edges with 8 Li and 2 Mn. Through its 6 H, Li2 shares edges with 6 Li and 2 Mn, and corners with 6 Li (Li–H–Li 159 to 180°). Through its 6 H, Mn shares edges with 10 Li.", "Without a U, the gap in r²SCAN of a compound with moments on an open d shell can be several times too narrow."]}, "run_times": {"relaxation_and_ground_state": ["The learned potential PET-OMat, first guess at the structure, which DFT may not use (14 atoms): 11 s on 4 vCPUs (AMD EPYC).", "r²SCAN single point, 5 runs (14 atoms): from 4 s (128 k-points, light settings) to 7 s (144 k-points, spin-polarised, light settings) on 4 vCPUs, summing to 27 s.", "r²SCAN single point, 9 runs (spin-polarised): from 4 s (28 atoms, 64 k-points, light settings) to 12 s (28 atoms, 90 k-points, light settings) on 16 vCPUs, summing to 62 s.", "r²SCAN relaxation (14 atoms, 144 k-points, spin-polarised, 6 steps): 12 s on 16 vCPUs (Intel Xeon).", "r²SCAN single point with band energies, 2 runs (28 atoms, 180 k-points, spin-polarised): 10 s (bands at 12 k-points) and 16 s (bands at 104 k-points) on 16 vCPUs (Intel Xeon).", "Together these used 29 vCPU-minutes."]}}